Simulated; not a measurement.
{"formula": "AlTe", "space_group": "R-3m", "property": "spin–orbit splittings at the band edges", "method": {"name": "r²SCAN with spin–orbit coupling", "program": "dft", "known_error": "In our tests on 11 semiconductors with no atom heavier than tellurium, r²SCAN's split-off energies were typically 5% under the measured ones (in Carrier and Wei, arXiv:cond-mat/0403409), while its gaps are usually too narrow, and its spin splittings have had only one test against measurement (Sakano et al., arXiv:1205.3005)."}, "notes": ["The bands, and so the gap, were made self-consistent with spin–orbit coupling, with no atom moved.", "The crystal has an inversion, which with time reversal keeps every level twofold, so no band's spins are split.", "Coordinates of k are in the reciprocal axes of the conventional cell.", "The remaining notes are on the crystal's structure and ground state.", "The gap in r²SCAN+rVV10 is typically 20 to 30% too narrow, by our tests."], "values": {"r²SCAN_gap_without_the_coupling_eV": 1.27, "r²SCAN_gap_with_the_coupling_eV": 1.2, "valence_top_at": "zone-boundary point k = (0, 0, 1.5)", "conduction_bottom_at": "zone-boundary point k = (0, 0.5, 1)", "valence_spin_splitting_meV": 0, "valence_spin_splitting_coefficient_α_eV_Å": 0, "conduction_spin_splitting_meV": 0, "conduction_spin_splitting_coefficient_α_eV_Å": 0}, "structure": {"cell": {"a": 4.095, "c": 25.916}, "sites": [["Al", "6c", 0, 0, 0.0492], ["Te", "6c", 0, 0, 0.2356]], "relaxed_in": "r²SCAN+rVV10", "starting_structure": "a guess, made by putting other elements into a known structure and scaling its cell"}, "ground_state": {"method": "r²SCAN+rVV10", "program": "dft", "energy_above_hull_meV_per_atom": 4, "magnetic_order": "none"}, "notes_on_the_results": {"notes": ["Without the coupling, neither edge is a threefold level that lies clear of the other bands, so no split-off energy is given."]}, "run_times": {"this_property": ["r²SCAN single point, 2 runs (4 atoms): 6 s (100 k-points) and 7 s (392 k-points) on 4 vCPUs (Intel Xeon).", "r²SCAN single point with band energies, 2 runs (4 atoms, 100 k-points): 9 s (bands at 8 k-points) and 16 s (bands at 50 k-points) on 4 vCPUs (Intel Xeon).", "r²SCAN+SOC single point with band energies (4 atoms, 100 k-points, with a search for the band edges over many further k-points): 7 s on 16 vCPUs (Intel Xeon).", "Together these used 4.4 vCPU-minutes."]}}